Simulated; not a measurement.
{"formula": "Ti12TaSn3", "space_group": "Pmmm", "property": "relaxed structure and formation energy", "method": {"name": "r²SCAN", "program": "dft", "known_error": "On alloys and other crystals with few anions or none in our tests, it missed measured formation enthalpies by 0.05 eV per atom and volumes by 1.5% on average. Its competing phases and elements may have used any of our builds. Put on one zero, their energies agreed within 0.13 meV per atom in nine of ten, but about one magnetic run in fifty ended in another state."}, "notes": ["A learned potential took the relaxation's first steps, and DFT finished it. No distortion of lower symmetry was looked for, except any that an order of spins or orbitals brings, so the crystal may be unstable against one.", "The values with spin–orbit coupling rest on a further run, with no atom moved and the spins started along c. All the others leave it out.", "The hull is built from a list of measured and predicted phases of these elements, in the same method. Most of those were relaxed by a learned potential and then loosely by DFT, which in a few left the potential's cell as it was.", "In our tests the cohesive energies of 22 transition metals missed by 0.4 eV per atom on average, and a compound carries its elements' errors in proportion.", "The states at the Fermi level are averaged over about 0.1 eV.", "A label such as Ti1 counts that element's sites, in the structure's order.", "The formation energy is relative to ω-Ti (lower in r²SCAN than its usual form), bcc Ta and grey Sn.", "Our list of phases has no other structure of this formula, so none was compared.", "r²SCAN puts grey tin, the reference for Sn, about 0.1 eV per atom too far below white tin, the metal (against the real difference in Mehl et al., arXiv:2010.07168). So a metal's formation energy can be about 0.1 eV too high for each Sn atom, as our fit to measured intermetallics also finds, with a wide scatter. That changes its energy above the hull only where elemental Sn is a competing phase.", "r²SCAN can give a metal moments that are too large, or that the real one lacks, and can choose the wrong order."], "caution": "Some of these results are doubtful; see the notes after them.", "values": {"formation_energy_eV_per_atom": -0.235, "energy_above_hull_meV_per_atom": 24, "cohesive_energy_eV_per_atom": 4.86, "band_gap_eV": 0.0, "states_at_fermi_level_per_eV_per_atom": 0.98, "unenhanced_sommerfeld_coefficient_mJ_per_K2_per_mol_of_atoms": 2.3, "density_g_per_cm3": 6.42, "volume_Å3_per_atom": 17.97, "magnetic_order": "ferrimagnetic", "kind_of_order_is_decided_in_this_method": false, "net_moment_μB_per_formula_unit": 5.39, "formation_energy_with_spin_orbit_eV_per_atom": -0.236, "band_gap_with_spin_orbit_eV": 0.0, "states_at_fermi_level_with_spin_orbit_per_eV_per_atom": 0.99, "dimensions_of_bonding": 3, "is_polar": false, "nearest_neighbours_Å": {"Ti–Ti": 2.5, "Ti–Ta": 2.83, "Ti–Sn": 2.9}, "neighbours": {"Ti1 and Ti3": "10 Ti (2 at 2.58 to 2.67 and 8 at 3.11 to 3.23 Å), 2 Ta at 2.92 to 2.94 Å and 2 Sn at 2.94 to 2.95 Å", "Ti2 and Ti4": "10 Ti (2 at 2.50 to 2.65 and 8 at 3.20 to 3.27 Å) and 4 Sn at 2.90 to 2.95 Å", "Ti5": "10 Ti (2 at 2.63 to 2.64 and 8 at 3.11 to 3.27 Å), 1 Ta at 2.83 Å and 3 Sn (2 at 2.94 and 1 at 3.00 Å)", "Ta": "12 Ti (4 at 2.83, 4 at 2.92 and 4 at 2.94 Å) [icosahedron]", "Sn1 and Sn2": "12 Ti at 2.90 to 3.00 Å [distorted icosahedron]"}, "lowest_mixture_of_other_formulas": [{"formula": "Ti3Sn", "space_group": "Pm-3n", "share_of_atoms": 0.75, "formation_energy_eV_per_atom": -0.344, "structure_is_by_analogy": true}, {"formula": "Ti", "share_of_atoms": 0.188}, {"formula": "Ta", "space_group": "P-42_1m", "share_of_atoms": 0.062, "formation_energy_eV_per_atom": -0.01, "lies_below_the_elements_reference": true, "structure_is_from": "the Materials Project"}], "energy_above_that_mixture_meV_per_atom": 24}, "structure": {"cell": {"a": 5.243, "b": 5.276, "c": 10.396}, "sites": [["Ti", "2i", 0.2542, 0, 0], ["Ti", "2j", 0.2514, 0, 0.5], ["Ti", "2r", 0, 0.5, 0.1247], ["Ti", "2r", 0, 0.5, 0.3797], ["Ti", "4v", 0.5, 0.2505, 0.2409], ["Ta", "1f", 0.5, 0.5, 0], ["Sn", "1h", 0.5, 0.5, 0.5], ["Sn", "2q", 0, 0, 0.2517]], "relaxed_in": "r²SCAN", "before_relaxation": {"source": "a calculated one from the Alexandria database", "space_group": "Pmmm", "cell": {"a": 5.22, "b": 5.244, "c": 10.431}, "sites": [["Ti", "2i", 0.2589, 0, 0], ["Ti", "2j", 0.2502, 0, 0.5], ["Ti", "2r", 0, 0.5, 0.1268], ["Ti", "2r", 0, 0.5, 0.3799], ["Ti", "4v", 0.5, 0.2525, 0.2425], ["Ta", "1f", 0.5, 0.5, 0], ["Sn", "1h", 0.5, 0.5, 0.5], ["Sn", "2q", 0, 0, 0.2515]]}}, "notes_on_the_results": {"notes": ["The magnetic order is undecided, since the lowest states are too close to rank with confidence."]}, "run_times": {"relaxation_and_ground_state": ["The learned potential PET-MAD, first guess at the structure, which DFT may not use (16 atoms): 9 s on 4 vCPUs (Intel Xeon).", "r²SCAN single point, 2 runs (16 atoms): 20 s (144 k-points, light settings) and 22 s (36 k-points, spin-polarised) on 4 vCPUs (AMD EPYC).", "r²SCAN single point, 46 runs (spin-polarised): from 13 s (16 atoms, 144 k-points, light settings) to 5.4 min (32 atoms, 64 k-points, light settings) on 16 vCPUs, summing to 38 min.", "r²SCAN relaxation, 9 runs (spin-polarised): from 27 s (16 atoms, 144 k-points, 4 steps) to 16 min (32 atoms, 192 k-points, 12 steps) on 16 vCPUs (AMD EPYC), summing to 25 min.", "r²SCAN single point, 16 runs (spin-polarised, light settings): from 56 s (16 atoms, 144 k-points) to 11 min (32 atoms, 64 k-points) on 16 vCPUs (AMD EPYC), summing to 45 min.", "r²SCAN relaxation (32 atoms, 72 k-points, spin-polarised, 6 steps): 4.9 min on 16 vCPUs (AMD EPYC).", "r²SCAN single point with band energies (16 atoms, 384 k-points, bands at 170 k-points, spin-polarised): 55 s on 16 vCPUs (AMD EPYC).", "r²SCAN single point with density of states (16 atoms, 64 k-points, 512-point k-mesh for the density of states, spin-polarised): 32 s on 16 vCPUs (AMD EPYC).", "r²SCAN+SOC single point with density of states (16 atoms, 64 k-points, 512-point k-mesh for the density of states): 1.8 min on 16 vCPUs (AMD EPYC).", "Together these used 31 vCPU-hours."]}}